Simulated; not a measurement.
{"formula": "C8H12F6N3P", "space_group": "P-1", "property": "Bader charges", "method": {"name": "r²SCAN+rVV10, with Bader's analysis of the density", "program": "our DFT code", "known_error": "In our tests on over 100 crystals, our DFT code's and VASP's mean charges of an element differed by 0.01 e in the median, and by about 0.3 e at most, in perchlorates, where our DFT code's match a calculation with all the electrons."}, "notes": ["Sites are numbered by element in the order of the structure's list, and are given only where an element's atoms differ by 0.05 e or more.", "A Bader charge is not an oxidation state: in a salt it's usually smaller, and in an alloy it also counts how the atoms share the space.", "Our own script averages the atoms' charges, and gives any maximum of the density on a bond between two like atoms of a non-metal or metalloid to those atoms.", "The remaining notes are on the crystal's structure and ground state.", "In a crystal of molecules, the gap in r²SCAN+rVV10 was typically 35 to 45% narrower than by G₀W₀ in our tests."], "structure": {"cell": {"a": 7.845, "b": 7.888, "c": 9.297, "alpha": 87.57, "beta": 86.11, "gamma": 76.19}, "sites": [["C", "2i", 0.0017, 0.2937, 0.1206], ["C", "2i", 0.1075, 0.7221, 0.7384], ["C", "2i", 0.1975, 0.2573, 0.1416], ["C", "2i", 0.2915, 0.6872, 0.768], ["C", "2i", 0.3004, 0.9995, 0.3026], ["C", "2i", 0.315, 0.9421, 0.0717], ["C", "2i", 0.3693, 0.7885, 0.1461], ["C", "2i", 0.4018, 0.7039, 0.4095], ["H", "2i", 0.0236, 0.7931, 0.9594], ["H", "2i", 0.0401, 0.573, 0.9218], ["H", "2i", 0.07, 0.8524, 0.6884], ["H", "2i", 0.0901, 0.6283, 0.6606], ["H", "2i", 0.2256, 0.3296, 0.2306], ["H", "2i", 0.2674, 0.2939, 0.0444], ["H", "2i", 0.2797, 0.068, 0.4025], ["H", "2i", 0.302, 0.9709, 0.9582], ["H", "2i", 0.3057, 0.624, 0.4213], ["H", "2i", 0.3988, 0.7772, 0.5064], ["H", "2i", 0.4148, 0.6562, 0.111], ["H", "2i", 0.4669, 0.3774, 0.6119], ["P", "2i", 0.1229, 0.2281, 0.6803], ["N", "2i", 0.2727, 0.0719, 0.1717], ["N", "2i", 0.3588, 0.8279, 0.2896], ["N", "2i", 0.4366, 0.6579, 0.7975], ["F", "2i", 0.0134, 0.1421, 0.575], ["F", "2i", 0.0512, 0.6231, 0.2775], ["F", "2i", 0.0742, 0.1045, 0.8127], ["F", "2i", 0.1735, 0.3492, 0.5469], ["F", "2i", 0.2342, 0.3127, 0.7857], ["F", "2i", 0.2987, 0.0774, 0.6388]], "relaxed_in": "r²SCAN+rVV10", "starting_structure": "a measured one from the Crystallography Open Database"}, "values": {"mean_charges_e": {"C": 0.46, "H": 0.11, "P": 3.99, "N": -1.33, "F": -0.83}, "charges_of_unlike_sites_e": {"C1": 0.04, "C2": 0.09, "C3": 0.35, "C4": 0.95, "C5": 1.11, "C6": 0.4, "C7": 0.42, "C8": 0.32, "H1": 0.06, "H2": 0.04, "H3": 0.11, "H4": 0.11, "H5": 0.1, "H6": 0.08, "H7": 0.2, "H8": 0.16, "H9": 0.09, "H10": 0.08, "H11": 0.16, "H12": 0.09}, "mean_basin_volumes_Å3": {"C": 9.1, "H": 5.8, "P": 2.1, "N": 14.9, "F": 14.3}}, "ground_state": {"method": "r²SCAN+rVV10", "program": "our DFT code", "energy_above_hull_meV_per_atom": 169, "magnetic_order": "none"}, "notes_on_the_results": {"notes": ["The remaining notes are on the crystal's structure and ground state.", "Its volume ends 7% smaller than in the measured structure from which it began. The calculation leaves out thermal and zero-point expansion."]}, "run_times": {"this_property": ["Our DFT code, r²SCAN+rVV10 single point with Bader charges (60 atoms, 80 k-points): 65 s on 16 vCPUs (Intel Xeon)."]}}